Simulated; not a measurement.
{"formula": "RbKNbCl6", "space_group": "P-31c", "property": "a calculation that gave no result", "of": {"calculation": "magnetocrystalline anisotropy", "settings": {"functional": "r2SCAN", "self-consistent": false}}, "method": {"name": "magnetocrystalline anisotropy, for the crystal as relaxed in r²SCAN+rVV10", "program": "dft"}, "notes": ["The remaining notes are on the crystal's structure and ground state.", "Without a U, the gap in r²SCAN+rVV10 of a compound with moments on an open d shell can be several times too narrow.", "r²SCAN+rVV10 can choose the wrong magnetic order, or give one to a crystal that really has none."], "caution": "The crystal's structure or ground state is in some doubt; see the notes after the results.", "structure": {"cell": {"a": 7.506, "c": 11.854}, "sites": [["Rb", "2b", 0, 0, 0], ["K", "2c", "1/3", "2/3", 0.25], ["Nb", "2d", "2/3", "1/3", 0.25], ["Cl", "12i", 0.0674, 0.4064, 0.6312]], "relaxed_in": "r²SCAN+rVV10", "starting_structure": "a calculated one from the Alexandria database"}, "ground_state": {"method": "r²SCAN+rVV10", "program": "dft", "energy_above_hull_meV_per_atom": 74, "magnetic_order": "ferromagnetic", "kind_of_order_is_decided_in_this_method": false}, "notes_on_the_results": {"notes": ["The anisotropy is not settled, since second variation couldn't be solved, and self-consistent runs alone aren't made for an order of so low a symmetry. The finest k-mesh has 30 points, with a smearing of 0.05 eV.", "The remaining notes are on the crystal's structure and ground state.", "The magnetic order is undecided, since the lowest states are too close to rank with confidence. The spins lie 7.3 Å or more apart and hardly couple, so they would be paramagnetic at all but the lowest temperatures.", "A distortion to a lower symmetry strains the crystal by up to 0.3% and shifts atoms by up to 0.04 Å, which is averaged out in the structure that is given."]}, "run_times": {"this_calculation": ["r²SCAN single point with force-theorem magnetic anisotropy, stopped by an error (18 atoms, 30 k-points, spin-polarised): 72 s on 16 vCPUs (Intel Xeon).", "r²SCAN single point (18 atoms, 30 k-points, spin-polarised): 27 s on 16 vCPUs (Intel Xeon).", "pymatgen, Ewald sums of magnetic dipoles: 1 s on 4 vCPUs (AMD EPYC).", "Together these used 26 vCPU-minutes."]}}